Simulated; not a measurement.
{"formula": "HfBr2Cl6", "space_group": "C2/c", "property": "Bader charges", "method": {"name": "r²SCAN+rVV10, with Bader's analysis of the density", "program": "our DFT code", "known_error": "In our tests on over 100 crystals, our DFT code's and VASP's mean charges of an element differed by 0.01 e in the median, and by about 0.3 e at most, in perchlorates, where our DFT code's match a calculation with all the electrons."}, "notes": ["Sites are numbered by element in the order of the structure's list, and are given only where an element's atoms differ by 0.05 e or more.", "A Bader charge is not an oxidation state: in a salt it's usually smaller, and in an alloy it also counts how the atoms share the space.", "Our own script averages the atoms' charges, and gives any maximum of the density on a bond between two like atoms of a non-metal or metalloid to those atoms.", "The values leave out spin–orbit coupling.", "The remaining notes are on the crystal's structure and ground state.", "The gap of a halide in r²SCAN+rVV10 is typically 25 to 35% too narrow, by our tests."], "caution": "The crystal's structure or ground state is in some doubt; see the notes after the results.", "structure": {"cell": {"a": 14.331, "b": 11.942, "c": 6.789, "beta": 115.18}, "sites": [["Hf", "4e", 0, 0.091, 0.25], ["Br", "8f", 0.1339, 0.5005, 1.0012], ["Cl", "8f", 0.0982, 0.0709, 0.6569], ["Cl", "8f", 0.1224, 0.2165, 0.2483], ["Cl", "8f", 0.1338, 0.36, 0.7558]], "relaxed_in": "r²SCAN+rVV10", "starting_structure": "a calculated one from the Alexandria database"}, "values": {"mean_charges_e": {"Hf": 2.46, "Br": 0.19, "Cl": -0.48}, "charges_of_unlike_sites_e": {"Cl1": -0.66, "Cl2": -0.57, "Cl3": -0.19}, "mean_basin_volumes_Å3": {"Hf": 11.9, "Br": 30.9, "Cl": 31.3}}, "ground_state": {"method": "r²SCAN+rVV10", "program": "our DFT code", "energy_above_hull_meV_per_atom": 41, "magnetic_order": "none"}, "notes_on_the_results": {"notes": ["The remaining notes are on the crystal's structure and ground state.", "The crystal's relaxation moved far from the starting structure."]}, "run_times": {"this_property": ["Our DFT code, r²SCAN+rVV10 single point with Bader charges (18 atoms, 90 k-points): 30 s on 16 vCPUs (Intel Xeon)."]}}